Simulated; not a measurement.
{"formula": "VCoSb", "space_group": "F-43m", "property": "magnetic ground state among collinear orders", "method": {"name": "r²SCAN", "program": "dft", "known_error": "On metals of V to Ni other than oxides and halides in our tests, it told rightly whether a magnet has a net moment or is an antiferromagnet in 82 of 96, made strong magnets' net moments 14% too large on average, and gave moments to 13 of 22 that have no magnetic order."}, "notes": ["The moments are spins alone, and a site's is that within a sphere whose radius is about 0.4 of its atom's shortest bond.", "The values with spin–orbit coupling rest on a further run, with no atom moved and the spins started along c. All the others leave it out.", "The polarisation is averaged over about 0.1 eV.", "r²SCAN puts the magnetic metals Cr, Fe and Co too low in energy beside many of their compounds, so one that has been made can seem unstable, most of all where that element is among its competing phases.", "r²SCAN can give a metal moments that are too large, or that the real one lacks, and can choose the wrong order.", "r²SCAN's large moments on V made several metals' volumes over 5% too large in our tests."], "caution": "Some of these results are doubtful; see the notes after them.", "structure": {"cell": {"a": 5.812}, "sites": [["V", "4a", 0, 0, 0], ["Co", "4c", 0.25, 0.25, 0.25], ["Sb", "4b", 0.5, 0.5, 0.5]], "relaxed_in": "r²SCAN", "starting_structure": "a calculated one from the Materials Project"}, "values": {"magnetic_order": "ferrimagnetic", "kind_of_order_is_decided_in_this_method": true, "net_moment_μB_per_formula_unit": 1.0, "magnetisation_T": 0.24, "site_moments_μB": {"V": 1.56, "Co": -0.73, "Sb": -0.05}, "spin_polarisation_at_fermi_level_percent": 100, "whole_band_gap_of_the_insulating_spin_eV": 0.67, "with_spin_orbit": {"sizes_of_spin_moments_μB": {"V": 1.56, "Co": 0.73}, "net_spin_moment_μB_per_formula_unit": 1.0}, "without_it_on_the_same_k_points": {"sizes_of_spin_moments_μB": {"V": 1.56, "Co": 0.73}, "net_spin_moment_μB_per_formula_unit": 1.0}, "list_of_orders": [{"order": "the ground state's order (spins opposed in all of the Co–V pairs at 2.52 Å, none of the V–V pairs at 4.11 Å and none of the Co–Co pairs at 4.11 Å)", "energy_meV_per_magnetic_atom": 0}, {"order": "spins opposed in 2/3 of the V–V pairs at 4.11 Å (no moment on Co)", "energy_meV_per_magnetic_atom": 18.3}, {"order": "spins opposed in 3/4 of the Co–V pairs at 2.52 Å, half of the V–V pairs at 4.11 Å and none of the Co–Co pairs at 4.11 Å (0.3 μB on Co)", "energy_meV_per_magnetic_atom": 21}]}, "measured": ["Measured: saturation moment per atom 0.06 μB (C1_b half-Heusler).", "Measured: saturation moment per atom 0.06 μB (C1b, annealed at 850 C, weak itinerant ferromagnet, static magnetization)."], "ground_state": {"method": "r²SCAN", "program": "dft", "energy_above_hull_meV_per_atom": 53}, "notes_on_the_results": {"notes": ["By their coarse meshes of k-points, the list's energies can be several meV off.", "Spins are opposed in all of the Co–V pairs at 2.52 Å.", "This is the lowest state found from nine collinear starts. The list's distances and energies, per V or Co atom, are from rougher runs with fewer k-points, on the structure relaxed from parallel spins. Some spins of a parallel start turned over by themselves, so there is no relaxed parallel state to compare with. The list leaves out further states, from +54 up.", "It is a half-metal, with its gap in the minority spin."]}}